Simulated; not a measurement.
{"formula": "CaScP", "space_group": "I4/mmm", "property": "a calculation that gave no result", "of": {"calculation": "magnetocrystalline anisotropy", "settings": {"functional": "r2SCAN", "self-consistent": false}}, "method": {"name": "magnetocrystalline anisotropy, for the crystal as relaxed in r²SCAN", "program": "dft"}, "notes": ["The remaining notes are on the crystal's structure and ground state.", "r²SCAN can give a metal moments that are too large, or that the real one lacks, and can choose the wrong order."], "caution": "The crystal's structure or ground state is in some doubt; see the notes after the results.", "structure": {"cell": {"a": 4.232, "c": 14.983}, "sites": [["Ca", "4e", 0, 0, 0.1767], ["Sc", "4c", 0, 0.5, 0], ["P", "4e", 0, 0, 0.375]], "relaxed_in": "r²SCAN", "starting_structure": "a calculated one from the Alexandria database"}, "ground_state": {"method": "r²SCAN", "program": "dft", "energy_above_hull_meV_per_atom": 55, "magnetic_order": "ferromagnetic", "kind_of_order_is_decided_in_this_method": false}, "notes_on_the_results": {"notes": ["The anisotropy is not settled, since the spins' response to spin–orbit coupling could not be solved.", "The remaining notes are on the crystal's structure and ground state.", "The magnetic order is undecided, since the lowest states are too close to rank with confidence."]}, "run_times": {"this_calculation": ["r²SCAN single point with force-theorem magnetic anisotropy, stopped by an error (6 atoms, 486 k-points, spin-polarised): 23 s on 16 vCPUs (Intel Xeon)."]}}